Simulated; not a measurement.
{"formula": "Ta7Mo5", "space_group": "Cmmm", "property": "electric field gradients and quadrupole couplings", "method": {"name": "r²SCAN", "program": "dft", "known_error": "In our tests on 74 crystals, 83 quadrupole couplings of various elements lay typically 10% from the measured ones, and within 25% four times in five, though small ones can be far off."}, "notes": ["The gradients are for atoms at rest. Vzz is the tensor's principal value of largest size. A coupling is the size of eQVzz/h, for the isotope's tabulated quadrupole moment Q (Stone, IAEA, INDC(NDS)-0833, 2021). A site's number counts its element's sites in the structure's order.", "Spin–orbit coupling is left out, which can move the gradients at and beside Ta. In our tests it moved some heavy elements' by next to nothing, and Bi's in Bi₂Se₃ by over half."], "caution": "Some of these results are doubtful; see the notes after them.", "structure": {"cell": {"a": 6.486, "b": 19.466, "c": 3.214}, "sites": [["Ta", "2a", 0, 0, 0], ["Ta", "4i", 0, 0.1701, 0], ["Ta", "8q", 0.2399, 0.4162, 0.5], ["Mo", "2b", 0.5, 0, 0], ["Mo", "4f", 0.25, 0.25, 0.5], ["Mo", "4i", 0, 0.3303, 0]], "relaxed_in": "r²SCAN", "starting_structure": "a calculated one from the Alexandria database"}, "values": {"sites": {"Ta1": {"Vzz_1e21_V_per_m2": 3.58, "asymmetry": 0.89, "isotope": "181Ta", "quadrupole_coupling_size_MHz": 274, "highest_NQR_line_MHz": 53.8}, "Ta2": {"Vzz_1e21_V_per_m2": 3.28, "asymmetry": 0.31, "isotope": "181Ta", "quadrupole_coupling_size_MHz": 251, "highest_NQR_line_MHz": 53.3}, "Ta3": {"Vzz_1e21_V_per_m2": null}, "Mo1": {"Vzz_1e21_V_per_m2": 3.29, "asymmetry": 0.64, "Vzz_axis": "along b", "isotope": "95Mo", "quadrupole_coupling_size_MHz": 1.75, "highest_NQR_line_MHz": 0.492}, "Mo2": {"Vzz_1e21_V_per_m2": -1.89, "asymmetry": 0.38, "Vzz_axis": "at 52° to its shortest bond (to Mo)", "isotope": "95Mo", "quadrupole_coupling_size_MHz": 1.01, "highest_NQR_line_MHz": 0.294}, "Mo3": {"Vzz_1e21_V_per_m2": 1.45, "asymmetry": 0.04, "Vzz_axis": "along c", "isotope": "95Mo", "quadrupole_coupling_size_MHz": 0.77, "highest_NQR_line_MHz": 0.231}}}, "ground_state": {"method": "r²SCAN", "program": "dft", "energy_above_hull_meV_per_atom": 59, "magnetic_order": "none"}, "notes_on_the_results": {"notes": ["In 10²¹ V/m², Vzz comes out as −1.25 (asymmetry 0.96) at Ta3. That isn't given as a value, since it changes much with the k-points.", "At Mo1, a coarser mesh of k-points changes the gradient by 9%.", "At Mo2, a coarser mesh of k-points changes the gradient by 8%.", "At Mo3, a coarser mesh of k-points changes the gradient by 13%.", "By Löwdin's projections, Mo1's d orbitals hold 5.43 electrons, and dxy + dx²−y² − (dxz + dyz)/2 − dz² is +0.01, with z along the axis of Vzz; Mo2's d orbitals hold 5.33 electrons, and dxy + dx²−y² − (dxz + dyz)/2 − dz² is +0.02, with z along the axis of Vzz; Mo3's d orbitals hold 5.31 electrons, and dxy + dx²−y² − (dxz + dyz)/2 − dz² is +0.02, with z along the axis of Vzz. These counts move charge from anions to cations, so they compare only between sites with like neighbours, and to about 0.03 electron. A positive imbalance makes Vzz more positive, but uneven p orbitals, which aren't counted, often outweigh it.", "At Ta1 and Ta2, a coarser mesh of k-points may change the gradient by up to a quarter, or by 0.04 × 10²¹ V/m² where it is small.", "Where the asymmetry is near 1, Vzz's sign and axis say little."]}, "run_times": {"this_property": ["r²SCAN single point with electric field gradients (12 atoms, 960 k-points): 15 s on 16 vCPUs (Intel Xeon).", "r²SCAN single point with electric field gradients (12 atoms, 432 k-points): 44 s on 4 vCPUs (Intel Xeon).", "r²SCAN single point (12 atoms, 432 k-points): 77 s on 4 vCPUs (Intel Xeon).", "Together these used 12 vCPU-minutes."]}}